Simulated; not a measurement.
{"material": "amorphous Hf₀.₆Ga₀.₄O₁.₃₁N₀.₃₃ on SiGe₃", "family": "amorphous insulators on silicon, germanium and other cubic channels", "design": {"channel": "SiGe3", "host": "Hf", "guest": "Ga", "share": 0.4, "nitrogen": 0.2}, "what": "one periodic stack of amorphous Hf₀.₆Ga₀.₄O₁.₃₁N₀.₃₃ and SiGe₃(001), with two interfaces", "formula": "Ga20Hf30Ge64N20O76Si24", "method": "A stack is periodic, with two abrupt interfaces on SiGe₃(001), and has no native oxide, interlayer, hydrogen or fixed charge. The insulator has just enough extra anions to take the electrons of the faces' cut bonds. The channel is an unstrained, ordered cell of eight atoms, and not a random alloy. The insulator was melted and quenched between the faces by the learned potential PET-MAD, with every mass set to 25 u, under restraints that keep the channel whole, its back bonds free of anions, the anions apart and the film unpolarised. Then r²SCAN relaxed it for up to about eight steps at one k-point, with the channel's inner planes held, and lined up the two sides by the potentials at their atoms. The insulator's edges are medians over 6 cells of the glass alone, which PET-MAD quenched and r²SCAN relaxed. They are from PBE0 with 1/ε∞ of exact exchange, in one snapshot of PET-MAD's zero-point and 300 K vibrations. The channel's edges are HSE06's at r²SCAN's lattice, with the valence edge raised as spin–orbit coupling raises r²SCAN's. The code is our DFT code, but for the channel's lattice and spin–orbit shift and the glass's ε∞, which are VASP's.", "check_against_measurements": {"summary": "This method failed its check, against internal photoemission from one group on 12 channels and photoemission from seven groups on silicon. Between channels, a change in the insulator's conduction edge over the channel's valence edge was 0.68 eV off (root mean square), where 0.5 was allowed and predicting no change gives 0.70. A change of insulator was 0.69 eV off for electrons, against 0.64, and 0.87 for holes, against 0.92. Without silica, both were about twice as far off as predicting no change. Against internal photoemission, the conduction edges of insulators other than silica lay 0.5 eV too low on silicon, on average, and 0.5 eV too high on germanium. Barriers for holes were 0.7 eV too high on average, and Al₂O₃'s and HfO₂'s on silicon 0.9 to 2.3 eV too high. Nine of the alloy channels weren't compared, SiGe among them. The channel's gap, which the barrier for electrons subtracts, is unchecked, as are the density, the permittivity and the bonds.", "properties": {}}, "caveats": ["The potential feels no long-range field, and it sets where the ions near the interface end up, and so the interface's dipole. Melting eight pairs again in r²SCAN moved their mean barriers by up to 0.7 eV, and the standard errors leave that out.", "A stack has a gap if r²SCAN gives it over 0.3 eV at its one k-point. The others are averaged in, and the mean is unsound if they are the majority.", "By our own rule, a cell is partly crystallised if its cations' strongest Bragg peak is over half a perfect crystal's. Glassy ones have 0.15 to 0.4 of it, and some lie between.", "The hybrid's gaps of these glasses can miss those of real films by about 2 eV either way. Silica's is 9.9 eV against a measured 8.9 (Afanas'ev and Stesmans, 2000)."], "this_stack": {"electron_barrier_ev": 1.536, "hole_barrier_ev": 2.411, "r2scan_gap_at_one_k_point_ev": 0.595}, "mean_of_all_stacks": {"electron_barrier_ev": 1.472, "hole_barrier_ev": 2.472, "percent_with_a_gap": 80.0}, "partly_crystallised": false, "strongest_bragg_peak_of_the_cations": 0.204, "mean_atom_of_the_channel_faces": {"bonds_to_insulator_anions": 1.938, "bonds_to_insulator_cations": 0.062, "bonds_along_the_face": 0.0, "share_with_under_four_bonds": 0.062}, "largest_force_left_ev_angstrom": 0.06, "quench_ps": 13.8, "structure_from_learned_potential": {"lattice_angstrom": [[11.229, 0.0, 0.0], [0.0, 11.229, 0.0], [0.0, 0.0, 31.158]], "sites_fractional": [["Ge", 0.0296, 0.0253, 0.4534], ["Ge", 0.2122, 0.2565, 0.4516], ["Ge", 0.9959, 0.4934, 0.4444], ["Ge", 0.2861, 0.7603, 0.4593], ["Ge", 0.4818, 0.9983, 0.4508], ["Ge", 0.7748, 0.2762, 0.4494], ["Ge", 0.5348, 0.5171, 0.4457], ["Ge", 0.7115, 0.7529, 0.4485], ["Ge", 0.3628, 0.1396, 0.4088], ["Ge", 0.3756, 0.6202, 0.4056], ["Ge", 0.8768, 0.1192, 0.4073], ["Ge", 0.8656, 0.6357, 0.4079], ["Si", 0.1181, 0.3762, 0.3981], ["Si", 0.1386, 0.8766, 0.4117], ["Si", 0.643, 0.3835, 0.4012], ["Si", 0.6149, 0.887, 0.4013], ["Si", 0.252, 0.0006, 0.3632], ["Si", 0.2493, 0.5007, 0.3601], ["Si", 0.7494, 0.0021, 0.3611], ["Si", 0.7576, 0.5083, 0.3589], ["Ge", 0.9949, 0.2451, 0.359], ["Ge", 0.0055, 0.7563, 0.3649], ["Ge", 0.5034, 0.2539, 0.3629], ["Ge", 0.4964, 0.751, 0.3599], ["Ge", 0.1264, 0.1236, 0.3153], ["Ge", 0.3736, 0.3764, 0.3153], ["Ge", 0.1264, 0.6236, 0.3153], ["Ge", 0.3736, 0.8764, 0.3153], ["Ge", 0.6264, 0.1236, 0.3153], ["Ge", 0.8736, 0.3764, 0.3153], ["Ge", 0.6264, 0.6236, 0.3153], ["Ge", 0.8736, 0.8764, 0.3153], ["Ge", 0.0014, 0.9986, 0.2693], ["Ge", 0.2486, 0.2514, 0.2693], ["Ge", 0.0014, 0.4986, 0.2693], ["Ge", 0.2486, 0.7514, 0.2693], ["Ge", 0.5014, 0.9986, 0.2693], ["Ge", 0.7486, 0.2514, 0.2693], ["Ge", 0.5014, 0.4986, 0.2693], ["Ge", 0.7486, 0.7514, 0.2693], ["Ge", 0.3736, 0.1236, 0.2242], ["Ge", 0.3736, 0.6236, 0.2242], ["Ge", 0.8736, 0.1236, 0.2242], ["Ge", 0.8736, 0.6236, 0.2242], ["Si", 0.1264, 0.3764, 0.2242], ["Si", 0.1264, 0.8764, 0.2242], ["Si", 0.6264, 0.3764, 0.2242], ["Si", 0.6264, 0.8764, 0.2242], ["Si", 0.2486, 0.9986, 0.1802], ["Si", 0.2486, 0.4986, 0.1802], ["Si", 0.7486, 0.9986, 0.1802], ["Si", 0.7486, 0.4986, 0.1802], ["Ge", 0.0014, 0.2514, 0.1802], ["Ge", 0.0014, 0.7514, 0.1802], ["Ge", 0.5014, 0.2514, 0.1802], ["Ge", 0.5014, 0.7514, 0.1802], ["Ge", 0.1264, 0.1236, 0.1351], ["Ge", 0.3736, 0.3764, 0.1351], ["Ge", 0.1264, 0.6236, 0.1351], ["Ge", 0.3736, 0.8764, 0.1351], ["Ge", 0.6264, 0.1236, 0.1351], ["Ge", 0.8736, 0.3764, 0.1351], ["Ge", 0.6264, 0.6236, 0.1351], ["Ge", 0.8736, 0.8764, 0.1351], ["Ge", 0.0024, 0.0002, 0.0899], ["Ge", 0.2489, 0.2481, 0.0868], ["Ge", 0.0073, 0.4944, 0.0852], ["Ge", 0.2531, 0.7516, 0.086], ["Ge", 0.5033, 0.9946, 0.0876], ["Ge", 0.756, 0.2486, 0.0854], ["Ge", 0.5078, 0.4939, 0.0914], ["Ge", 0.7614, 0.7372, 0.0895], ["Ge", 0.3566, 0.1034, 0.0414], ["Ge", 0.3936, 0.6208, 0.0462], ["Ge", 0.8936, 0.1264, 0.0398], ["Ge", 0.8736, 0.6066, 0.0374], ["Si", 0.1418, 0.3821, 0.0381], ["Si", 0.1246, 0.8864, 0.0427], ["Si", 0.6279, 0.3796, 0.0429], ["Si", 0.6459, 0.8706, 0.0492], ["Si", 0.2046, 0.0162, 0.9865], ["Si", 0.2977, 0.4894, 0.9975], ["Si", 0.7851, 0.97, 0.0043], ["Si", 0.7204, 0.5085, 0.9894], ["Ge", 0.0325, 0.2434, 0.9898], ["Ge", 0.9897, 0.7674, 0.9999], ["Ge", 0.4813, 0.2517, 0.0071], ["Ge", 0.5372, 0.737, 0.0027], ["O", 0.1467, 0.6788, 0.7], ["O", 0.2112, 0.0238, 0.6261], ["N", 0.5161, 0.1874, 0.9538], ["Hf", 0.4743, 0.6419, 0.6657], ["Hf", 0.329, 0.9172, 0.6658], ["O", 0.4495, 0.7543, 0.801], ["O", 0.5517, 0.8262, 0.5421], ["N", 0.3165, 0.674, 0.5123], ["O", 0.5194, 0.5829, 0.565], ["Hf", 0.2601, 0.6709, 0.5834], ["O", 0.2127, 0.5001, 0.5636], ["O", 0.8978, 0.3846, 0.4733], ["O", 0.4442, 0.2812, 0.644], ["N", 0.4535, 0.8298, 0.9644], ["O", 0.2178, 0.6026, 0.7984], ["O", 0.3491, 0.8232, 0.602], ["O", 0.8565, 0.9114, 0.8147], ["Hf", 0.4527, 0.1127, 0.8318], ["Ga", 0.0688, 0.8293, 0.7153], ["O", 0.5155, 0.0519, 0.5052], ["Hf", 0.0893, 0.602, 0.7568], ["Hf", 0.7803, 0.214, 0.7222], ["O", 0.6863, 0.779, 0.7214], ["O", 0.6557, 0.8632, 0.9071], ["O", 0.5544, 0.5191, 0.7986], ["O", 0.7313, 0.4913, 0.5477], ["Ga", 0.7083, 0.8876, 0.5386], ["O", 0.3416, 0.0653, 0.7882], ["Hf", 0.9441, 0.7908, 0.6096], ["Ga", 0.738, 0.997, 0.7881], ["Hf", 0.8692, 0.4519, 0.7703], ["Hf", 0.5352, 0.5041, 0.8619], ["O", 0.6818, 0.7599, 0.8163], ["Hf", 0.3167, 0.1737, 0.6145], ["N", 0.7627, 0.4142, 0.9488], ["Hf", 0.5482, 0.9784, 0.9413], ["Hf", 0.5485, 0.8365, 0.8531], ["O", 0.9069, 0.3374, 0.8222], ["O", 0.7694, 0.6065, 0.7662], ["O", 0.3921, 0.8793, 0.4752], ["O", 0.7176, 0.0368, 0.7288], ["O", 0.3752, 0.7984, 0.8797], ["O", 0.0938, 0.5654, 0.4801], ["Hf", 0.1878, 0.4731, 0.8695], ["Hf", 0.2819, 0.7429, 0.8282], ["Hf", 0.6275, 0.3078, 0.6362], ["O", 0.5513, 0.2866, 0.569], ["Hf", 0.4005, 0.9375, 0.5497], ["O", 0.5701, 0.6621, 0.8835], ["O", 0.3368, 0.1748, 0.8788], ["O", 0.8008, 0.3413, 0.6737], ["O", 0.4057, 0.7801, 0.6938], ["Ga", 0.4014, 0.2171, 0.7005], ["O", 0.2848, 0.5853, 0.9589], ["O", 0.9888, 0.9717, 0.5051], ["Ga", 0.6157, 0.1608, 0.5343], ["Hf", 0.5913, 0.6795, 0.7638], ["O", 0.0723, 0.7336, 0.9519], ["O", 0.9434, 0.291, 0.7403], ["O", 0.3119, 0.5832, 0.6398], ["Hf", 0.8469, 0.1158, 0.6043], ["Hf", 0.8603, 0.7229, 0.8176], ["O", 0.0359, 0.0429, 0.7772], ["O", 0.0065, 0.7827, 0.8542], ["O", 0.9776, 0.1504, 0.6614], ["O", 0.3594, 0.5054, 0.8591], ["N", 0.9673, 0.7543, 0.7552], ["O", 0.0148, 0.4995, 0.8951], ["N", 0.65, 0.6389, 0.9738], ["Ga", 0.6524, 0.2872, 0.9319], ["Ga", 0.6002, 0.0504, 0.6884], ["O", 0.1912, 0.6653, 0.8827], ["O", 0.7236, 0.1962, 0.8904], ["O", 0.9276, 0.532, 0.7125], ["O", 0.5943, 0.7274, 0.633], ["O", 0.9482, 0.197, 0.5575], ["Ga", 0.1895, 0.5288, 0.6764], ["O", 0.2424, 0.2177, 0.6737], ["O", 0.8095, 0.1477, 0.7908], ["O", 0.8764, 0.8733, 0.9821], ["Ga", 0.7008, 0.706, 0.9202], ["N", 0.0698, 0.1149, 0.859], ["O", 0.7099, 0.1214, 0.651], ["N", 0.1431, 0.1393, 0.9626], ["N", 0.8501, 0.6422, 0.6389], ["O", 0.6399, 0.4809, 0.6302], ["O", 0.9768, 0.9822, 0.5947], ["O", 0.4884, 0.438, 0.4916], ["Ga", 0.0626, 0.0046, 0.6564], ["O", 0.7913, 0.7817, 0.573], ["O", 0.7632, 0.8604, 0.485], ["Hf", 0.0333, 0.9492, 0.8316], ["Ga", 0.2349, 0.5118, 0.5041], ["Hf", 0.6942, 0.6303, 0.5969], ["Ga", 0.1155, 0.3872, 0.5892], ["Hf", 0.0889, 0.2798, 0.6964], ["O", 0.7195, 0.0417, 0.5621], ["O", 0.5223, 0.3749, 0.9055], ["N", 0.0843, 0.4189, 0.6484], ["N", 0.837, 0.6557, 0.8898], ["O", 0.5588, 0.252, 0.8179], ["N", 0.3956, 0.3118, 0.749], ["N", 0.7192, 0.2537, 0.5022], ["O", 0.2626, 0.3581, 0.4901], ["Hf", 0.8423, 0.7104, 0.7073], ["Hf", 0.2912, 0.7572, 0.935], ["O", 0.9573, 0.4409, 0.5804], ["N", 0.1156, 0.15, 0.4781], ["N", 0.1805, 0.9513, 0.7068], ["O", 0.7699, 0.2784, 0.5941], ["N", 0.9566, 0.8599, 0.6698], ["Hf", 0.0307, 0.2167, 0.8048], ["Ga", 0.8401, 0.4861, 0.8989], ["O", 0.1603, 0.2083, 0.754], ["N", 0.4381, 0.0524, 0.6846], ["O", 0.2347, 0.9234, 0.9483], ["O", 0.1899, 0.8824, 0.8072], ["O", 0.488, 0.9986, 0.8819], ["O", 0.6024, 0.2559, 0.7045], ["Ga", 0.1724, 0.1745, 0.9012], ["Ga", 0.2035, 0.0317, 0.7606], ["Hf", 0.5481, 0.4006, 0.7504], ["O", 0.1863, 0.2396, 0.5773], ["O", 0.238, 0.9846, 0.5371], ["Ga", 0.5724, 0.4337, 0.5416], ["O", 0.1004, 0.7253, 0.5922], ["O", 0.3783, 0.3714, 0.9818], ["O", 0.4387, 0.0677, 0.5877], ["O", 0.7211, 0.4389, 0.8569], ["Ga", 0.39, 0.2866, 0.9215], ["O", 0.5893, 0.9853, 0.8117], ["Ga", 0.4963, 0.6824, 0.5178], ["Hf", 0.9026, 0.4683, 0.6467], ["Hf", 0.846, 0.3507, 0.5394], ["O", 0.699, 0.03, 0.9695], ["Ga", 0.0098, 0.6732, 0.9009], ["O", 0.7231, 0.3489, 0.764], ["Ga", 0.2493, 0.3541, 0.7682], ["Hf", 0.7328, 0.2674, 0.8348], ["N", 0.6012, 0.65, 0.4715], ["N", 0.1583, 0.4422, 0.7286], ["Hf", 0.0885, 0.0784, 0.5414], ["N", 0.5378, 0.5533, 0.7159], ["O", 0.16, 0.3543, 0.8195], ["O", 0.224, 0.3411, 0.9116], ["O", 0.9687, 0.5638, 0.805]]}, "structure_after_r2scan": {"lattice_angstrom": [[11.229, 0.0, 0.0], [0.0, 11.229, 0.0], [0.0, 0.0, 31.158]], "sites_fractional": [["Ge", 0.0234, 0.0227, 0.4512], ["Ge", 0.2059, 0.254, 0.4512], ["Ge", 0.9858, 0.4877, 0.4453], ["Ge", 0.2778, 0.7574, 0.4581], ["Ge", 0.4745, 0.9936, 0.4509], ["Ge", 0.7665, 0.2734, 0.4492], ["Ge", 0.5287, 0.5162, 0.4445], ["Ge", 0.7059, 0.749, 0.4486], ["Ge", 0.3598, 0.1383, 0.4097], ["Ge", 0.3701, 0.6181, 0.4053], ["Ge", 0.8702, 0.1184, 0.4073], ["Ge", 0.8612, 0.6331, 0.4088], ["Si", 0.112, 0.3745, 0.3988], ["Si", 0.1335, 0.8759, 0.4108], ["Si", 0.639, 0.3831, 0.4012], ["Si", 0.6118, 0.8839, 0.4021], ["Si", 0.2513, 0.9992, 0.3628], ["Si", 0.2447, 0.4978, 0.3598], ["Si", 0.7454, 0.9994, 0.3607], ["Si", 0.7557, 0.5061, 0.3587], ["Ge", 0.9918, 0.2429, 0.3587], ["Ge", 0.0029, 0.7529, 0.3643], ["Ge", 0.5013, 0.2515, 0.3626], ["Ge", 0.4942, 0.7491, 0.3597], ["Ge", 0.1264, 0.1236, 0.3153], ["Ge", 0.3736, 0.3764, 0.3153], ["Ge", 0.1264, 0.6236, 0.3153], ["Ge", 0.3736, 0.8764, 0.3153], ["Ge", 0.6264, 0.1236, 0.3153], ["Ge", 0.8736, 0.3764, 0.3153], ["Ge", 0.6264, 0.6236, 0.3153], ["Ge", 0.8736, 0.8764, 0.3153], ["Ge", 0.0014, 0.9986, 0.2693], ["Ge", 0.2486, 0.2514, 0.2693], ["Ge", 0.0014, 0.4986, 0.2693], ["Ge", 0.2486, 0.7514, 0.2693], ["Ge", 0.5014, 0.9986, 0.2693], ["Ge", 0.7486, 0.2514, 0.2693], ["Ge", 0.5014, 0.4986, 0.2693], ["Ge", 0.7486, 0.7514, 0.2693], ["Ge", 0.3736, 0.1236, 0.2242], ["Ge", 0.3736, 0.6236, 0.2242], ["Ge", 0.8736, 0.1236, 0.2242], ["Ge", 0.8736, 0.6236, 0.2242], ["Si", 0.1264, 0.3764, 0.2242], ["Si", 0.1264, 0.8764, 0.2242], ["Si", 0.6264, 0.3764, 0.2242], ["Si", 0.6264, 0.8764, 0.2242], ["Si", 0.2486, 0.9986, 0.1802], ["Si", 0.2486, 0.4986, 0.1802], ["Si", 0.7486, 0.9986, 0.1802], ["Si", 0.7486, 0.4986, 0.1802], ["Ge", 0.0014, 0.2514, 0.1802], ["Ge", 0.0014, 0.7514, 0.1802], ["Ge", 0.5014, 0.2514, 0.1802], ["Ge", 0.5014, 0.7514, 0.1802], ["Ge", 0.1264, 0.1236, 0.1351], ["Ge", 0.3736, 0.3764, 0.1351], ["Ge", 0.1264, 0.6236, 0.1351], ["Ge", 0.3736, 0.8764, 0.1351], ["Ge", 0.6264, 0.1236, 0.1351], ["Ge", 0.8736, 0.3764, 0.1351], ["Ge", 0.6264, 0.6236, 0.1351], ["Ge", 0.8736, 0.8764, 0.1351], ["Ge", 0.0033, 0.9995, 0.0901], ["Ge", 0.2482, 0.2446, 0.0867], ["Ge", 0.0032, 0.4978, 0.0864], ["Ge", 0.2524, 0.7514, 0.0872], ["Ge", 0.5026, 0.9949, 0.0884], ["Ge", 0.7531, 0.251, 0.0866], ["Ge", 0.507, 0.494, 0.092], ["Ge", 0.76, 0.7377, 0.0899], ["Ge", 0.3575, 0.1005, 0.0406], ["Ge", 0.3923, 0.6226, 0.0474], ["Ge", 0.8828, 0.1223, 0.0411], ["Ge", 0.8685, 0.606, 0.0373], ["Si", 0.1411, 0.3901, 0.0397], ["Si", 0.1239, 0.8823, 0.043], ["Si", 0.6251, 0.379, 0.0431], ["Si", 0.6403, 0.8686, 0.0498], ["Si", 0.2041, 0.0105, 0.9877], ["Si", 0.298, 0.4905, 0.9991], ["Si", 0.7775, 0.9658, 0.0044], ["Si", 0.7152, 0.5074, 0.9902], ["Ge", 0.0492, 0.2257, 0.0028], ["Ge", 0.9854, 0.7664, 0.0012], ["Ge", 0.4789, 0.2518, 0.0077], ["Ge", 0.5328, 0.7371, 0.0029], ["O", 0.1431, 0.668, 0.7029], ["O", 0.2004, 0.0099, 0.6283], ["N", 0.51, 0.1866, 0.9543], ["Hf", 0.4715, 0.6208, 0.663], ["Hf", 0.3252, 0.9035, 0.6675], ["O", 0.441, 0.7467, 0.8015], ["O", 0.5409, 0.821, 0.5421], ["N", 0.3046, 0.6707, 0.5114], ["O", 0.5037, 0.5818, 0.5642], ["Hf", 0.2511, 0.6637, 0.5837], ["O", 0.2018, 0.4948, 0.5635], ["O", 0.8869, 0.3791, 0.4745], ["O", 0.4284, 0.2654, 0.6424], ["N", 0.4459, 0.8284, 0.9651], ["O", 0.1982, 0.5895, 0.8038], ["O", 0.3385, 0.8163, 0.6008], ["O", 0.8496, 0.8996, 0.8166], ["Hf", 0.4468, 0.1075, 0.8324], ["Ga", 0.0631, 0.817, 0.7166], ["O", 0.5045, 0.0474, 0.5055], ["Hf", 0.0792, 0.5891, 0.7583], ["Hf", 0.7725, 0.2135, 0.7131], ["O", 0.6782, 0.7807, 0.722], ["O", 0.6478, 0.8585, 0.908], ["O", 0.5473, 0.5123, 0.7982], ["O", 0.7162, 0.4817, 0.5518], ["Ga", 0.6966, 0.8817, 0.5384], ["O", 0.3317, 0.0598, 0.7905], ["Hf", 0.9355, 0.7866, 0.6093], ["Ga", 0.7375, 0.9961, 0.7917], ["Hf", 0.855, 0.4426, 0.7694], ["Hf", 0.5284, 0.5015, 0.8613], ["O", 0.6724, 0.7485, 0.817], ["Hf", 0.2991, 0.1591, 0.6134], ["N", 0.7553, 0.4138, 0.9491], ["Hf", 0.5412, 0.9758, 0.9416], ["Hf", 0.5415, 0.8305, 0.8538], ["O", 0.8985, 0.3351, 0.8212], ["O", 0.7575, 0.5995, 0.7633], ["O", 0.3811, 0.8772, 0.4754], ["O", 0.7099, 0.0465, 0.7342], ["O", 0.3683, 0.7926, 0.8803], ["O", 0.0805, 0.5576, 0.4824], ["Hf", 0.1796, 0.4693, 0.8678], ["Hf", 0.2762, 0.731, 0.8297], ["Hf", 0.6057, 0.3084, 0.6327], ["O", 0.5311, 0.2848, 0.567], ["Hf", 0.3904, 0.9335, 0.5498], ["O", 0.5631, 0.6567, 0.8848], ["O", 0.3324, 0.1704, 0.8799], ["O", 0.7898, 0.3412, 0.6663], ["O", 0.4004, 0.7636, 0.6918], ["Ga", 0.3969, 0.2025, 0.6994], ["O", 0.2802, 0.5854, 0.9608], ["O", 0.9822, 0.9662, 0.5026], ["Ga", 0.6035, 0.1577, 0.5344], ["Hf", 0.5798, 0.6741, 0.7629], ["O", 0.0658, 0.7327, 0.9528], ["O", 0.9294, 0.285, 0.7373], ["O", 0.3031, 0.5739, 0.6395], ["Hf", 0.8329, 0.1046, 0.6034], ["Hf", 0.8508, 0.7143, 0.8182], ["O", 0.029, 0.0282, 0.7787], ["O", 0.9995, 0.7722, 0.8544], ["O", 0.9687, 0.1415, 0.6636], ["O", 0.3523, 0.5076, 0.8599], ["N", 0.9583, 0.7445, 0.7558], ["O", 0.0093, 0.4946, 0.8953], ["N", 0.6444, 0.6373, 0.9749], ["Ga", 0.6449, 0.2869, 0.9322], ["Ga", 0.6001, 0.0252, 0.691], ["O", 0.1844, 0.6614, 0.8851], ["O", 0.7191, 0.1961, 0.8919], ["O", 0.9215, 0.5245, 0.7126], ["O", 0.5868, 0.7234, 0.6337], ["O", 0.9346, 0.1909, 0.5583], ["Ga", 0.1866, 0.5194, 0.6785], ["O", 0.2341, 0.2016, 0.6745], ["O", 0.8215, 0.1355, 0.8023], ["O", 0.8719, 0.8718, 0.9834], ["Ga", 0.6942, 0.7013, 0.9208], ["N", 0.0635, 0.1069, 0.8603], ["O", 0.7101, 0.1058, 0.655], ["N", 0.1394, 0.1367, 0.9657], ["N", 0.8378, 0.6363, 0.6391], ["O", 0.5993, 0.4819, 0.6316], ["O", 0.9583, 0.9719, 0.5937], ["O", 0.4768, 0.4378, 0.49], ["Ga", 0.0554, 0.9955, 0.6598], ["O", 0.7796, 0.7751, 0.5731], ["O", 0.756, 0.8559, 0.4858], ["Hf", 0.0271, 0.9394, 0.8336], ["Ga", 0.2255, 0.5075, 0.5039], ["Hf", 0.6834, 0.629, 0.5963], ["Ga", 0.1065, 0.3819, 0.5895], ["Hf", 0.0834, 0.2701, 0.6968], ["O", 0.7046, 0.0341, 0.5625], ["O", 0.5154, 0.3735, 0.9052], ["N", 0.0821, 0.4119, 0.6492], ["N", 0.8308, 0.6517, 0.891], ["O", 0.551, 0.2483, 0.8189], ["N", 0.3874, 0.2991, 0.7478], ["N", 0.7076, 0.2483, 0.5017], ["O", 0.2529, 0.353, 0.4914], ["Hf", 0.832, 0.7041, 0.7081], ["Hf", 0.283, 0.755, 0.9355], ["O", 0.9457, 0.4303, 0.5818], ["N", 0.1057, 0.1483, 0.4769], ["N", 0.1755, 0.9394, 0.7089], ["O", 0.7447, 0.2612, 0.5914], ["N", 0.953, 0.8513, 0.6702], ["Hf", 0.0135, 0.203, 0.8055], ["Ga", 0.8333, 0.4821, 0.8983], ["O", 0.1459, 0.1971, 0.7549], ["N", 0.4382, 0.0355, 0.687], ["O", 0.2302, 0.9244, 0.9474], ["O", 0.1845, 0.8708, 0.8095], ["O", 0.4796, 0.9933, 0.8826], ["O", 0.5938, 0.2635, 0.6998], ["Ga", 0.1684, 0.1733, 0.9004], ["Ga", 0.1956, 0.0199, 0.7624], ["Hf", 0.5389, 0.3906, 0.7505], ["O", 0.1709, 0.2322, 0.5775], ["O", 0.2296, 0.9925, 0.5405], ["Ga", 0.5553, 0.4326, 0.5408], ["O", 0.091, 0.716, 0.5946], ["O", 0.3746, 0.3712, 0.9833], ["O", 0.4308, 0.0594, 0.5889], ["O", 0.7156, 0.4368, 0.8561], ["Ga", 0.3846, 0.2846, 0.9217], ["O", 0.5862, 0.9809, 0.8136], ["Ga", 0.4844, 0.68, 0.5162], ["Hf", 0.9023, 0.4677, 0.6472], ["Hf", 0.8316, 0.3421, 0.5404], ["O", 0.693, 0.0279, 0.9698], ["Ga", 0.004, 0.6677, 0.9017], ["O", 0.7138, 0.3321, 0.7625], ["Ga", 0.2407, 0.337, 0.7693], ["Hf", 0.7262, 0.2622, 0.8354], ["N", 0.5958, 0.646, 0.4722], ["N", 0.1522, 0.4315, 0.7303], ["Hf", 0.0751, 0.0777, 0.5386], ["N", 0.5272, 0.5466, 0.7172], ["O", 0.1512, 0.3428, 0.8207], ["O", 0.219, 0.3385, 0.9116], ["O", 0.954, 0.5544, 0.8048]]}, "definitions": "The barrier for holes is the channel's valence edge less the insulator's, and that for electrons is the insulator's conduction edge less the channel's. By our own rule, the glass's valence edge passes over one filled level for every 20 anions, which in oxides usually puts it 0.2 to 0.7 eV under the highest, and with nitrogen can put it further. Its conduction edge passes over up to as many empty levels that are spread over fewer than ten atoms.", "run_times": ["r²SCAN and HSE06 on the channel's crystal in our DFT code (8 atoms): 227 s on 16 vCPUs (AMD EPYC).", "melt, quench and vibrations of the glass with PET-MAD, 6 runs (111 atoms): 2,566 to 2,817 s each on 4 vCPUs (AMD EPYC).", "r²SCAN relaxation of the glass in our DFT code, 6 runs (111 atoms): 269 to 563 s each on 16 vCPUs (Intel Xeon).", "levels of the glass in our DFT code, once with HSE06 and twice with dielectric-dependent PBE0, 6 runs (111 atoms): 562 to 1,971 s each on 16 vCPUs (AMD EPYC, Intel Xeon).", "melt and quench of the insulator on the channel with PET-MAD, 10 runs (234 atoms): 427 to 1,447 s each on 16 vCPUs (AMD EPYC, Intel Xeon).", "r²SCAN relaxation of the stack in our DFT code, 10 runs (234 atoms): 236 to 748 s each on 16 vCPUs (AMD EPYC, Intel Xeon)."]}